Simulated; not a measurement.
{"formula": "Cu2MgSiS4", "space_group": "I-42m", "property": "self-trapping of a carrier as a small polaron", "of": {"carrier": "hole"}, "method": {"name": "r²SCAN supercell at one k-point, searched from several distortions in PBEsol, with the carrier's self-interaction avoided by taking its energy from an orbital of the distorted, neutral cell and its forces from a run with a twentieth of it", "program": "VASP 6.6.1, with our DFT code for the permittivities", "known_error": "In 34 cases in oxides and halides, of which only three were free holes, it agreed with measurement on whether a carrier traps itself."}, "notes": ["A starting distortion around a single atom was calculated for Cu and S, and for no other element.", "The remaining notes are on the crystal's structure and ground state.", "r²SCAN puts Cu's and Ag's filled d levels too high, so such a compound's gap is typically 0.6 to 1.1 eV too narrow, and can close."], "values": {"trapping_energy_eV": 0.0}, "structure": {"cell": {"a": 5.391, "c": 10.228}, "sites": [["Cu", "4d", 0, 0.5, 0.25], ["Mg", "2a", 0, 0, 0], ["Si", "2b", 0, 0, 0.5], ["S", "8i", 0.2249, 0.2249, 0.3742]], "relaxed_in": "r²SCAN", "starting_structure": "a calculated one from the Open Quantum Materials Database"}, "ground_state": {"method": "r²SCAN", "program": "our DFT code", "energy_above_hull_meV_per_atom": 3, "magnetic_order": "none"}, "notes_on_the_results": {"notes": ["The supercell has 48 atoms, and its images lie 9.9 Å apart. In that cell, at one mean-value k-point, away from Γ, VASP relaxed five starting distortions with PBEsol, in which none bound the hole, and then the likeliest of them with r²SCAN. In r²SCAN, at that k-point, the undistorted cell's highest filled orbital is 72% on Cu and 28% on S, counting only what lies within spheres about the atoms.", "No self-trapped hole was found. From the likeliest starting structure it spread too far to count as localised in both functionals, even when the forces that it exerts on the atoms were artificially increased. So the trapping energy is given as 0. A large polaron, wider than the cell, isn't ruled out."]}, "run_times": {"this_property": ["Our DFT code, r²SCAN single point (8 atoms, 75 k-points): 7 s on 4 vCPUs (Intel Xeon).", "Our DFT code, r²SCAN DFPT Γ-point phonons, permittivity and Born charges with their ground state (8 atoms, 5×5×5 k-mesh, further k-points of its own for the field's response): 21 s on 16 vCPUs (AMD EPYC).", "pydefect, finite-size charge corrections, 3 runs: 2 to 3 s each on 4 vCPUs (AMD EPYC), summing to 7 s."]}}